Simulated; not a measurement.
{"formula": "Co6AuP4", "space_group": "P-6m2", "property": "Bader charges", "method": {"name": "r²SCAN, with Bader's analysis of the density", "program": "our DFT code", "known_error": "In our tests on over 100 crystals, our DFT code's and VASP's mean charges of an element differed by 0.01 e in the median, and by about 0.3 e at most, in perchlorates, where our DFT code's match a calculation with all the electrons."}, "notes": ["Sites are numbered by element in the order of the structure's list, and are given only where an element's atoms differ by 0.05 e or more.", "A Bader charge is not an oxidation state: in a salt it's usually smaller, and in an alloy it also counts how the atoms share the space.", "Our own script averages the atoms' charges, and gives any maximum of the density on a bond between two like atoms of a non-metal or metalloid to those atoms.", "Electrons between the atoms, as in an electride, count as an atom's unless the density has a maximum there.", "The values leave out spin–orbit coupling.", "The remaining notes are on the crystal's structure and ground state.", "r²SCAN puts the magnetic metals Cr, Fe and Co too low in energy beside many of their compounds, so one that has been made can seem unstable, most of all where that element is among its competing phases.", "r²SCAN can give a metal moments that are too large, or that the real one lacks, and can choose the wrong order."], "caution": "The crystal's structure or ground state is in some doubt; see the notes after the results.", "values": {"mean_charges_e": {"Co": 0.24, "Au": -0.03, "P": -0.35}, "charges_of_unlike_sites_e": {"Co1": 0.27, "Co2": 0.21, "P1": -0.57, "P2": -0.28}, "mean_basin_volumes_Å3": {"Co": 9.6, "Au": 16.4, "P": 12.4}}, "structure": {"cell": {"a": 6.582, "c": 3.29}, "sites": [["Co", "3j", 0.5365, 0.4635, 0], ["Co", "3k", 0.1955, 0.8045, 0.5], ["Au", "1a", 0, 0, 0], ["P", "1c", "1/3", "2/3", 0], ["P", "3k", 0.8126, 0.1874, 0.5]], "relaxed_in": "r²SCAN", "starting_structure": "a calculated one from the Open Quantum Materials Database"}, "ground_state": {"method": "r²SCAN", "program": "our DFT code", "energy_above_hull_meV_per_atom": 83, "magnetic_order": "antiferromagnetic", "kind_of_order_is_decided_in_this_method": false}, "notes_on_the_results": {"notes": ["The remaining notes are on the crystal's structure and ground state.", "The magnetic order is undecided, since the lowest states are too close to rank with confidence."]}, "run_times": {"this_property": ["Our DFT code, r²SCAN single point with Bader charges (22 atoms, 512 k-points, spin-polarised): 1.9 min on 16 vCPUs (AMD EPYC)."]}}